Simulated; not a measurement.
{"formula": "Au5Zn3", "space_group": "Cmmm", "property": "electric field gradients and quadrupole couplings", "method": {"name": "r²SCAN", "program": "dft", "known_error": "These runs use's own PAW data, which differ from the ground state's."}, "notes": ["The gradients are for atoms at rest. Vzz is the tensor's principal value of largest size. A coupling is the size of eQVzz/h, for the isotope's tabulated quadrupole moment Q (Stone, IAEA, INDC(NDS)-0833, 2021). A site's number counts its element's sites in the structure's order.", "Spin–orbit coupling is left out, which can move the gradients at and beside Au. In our tests it moved some heavy elements' by next to nothing, and Bi's in Bi₂Se₃ by over half."], "caution": "Some of these results are doubtful; see the notes after them.", "values": {"sites": {"Au1": {"Vzz_1e21_V_per_m2": 12.7, "asymmetry": 0.56, "Vzz_axis": "along c", "isotope": "197Au", "quadrupole_coupling_size_MHz": 168, "highest_NQR_line_MHz": 88.1}, "Au2": {"Vzz_1e21_V_per_m2": -14.6, "asymmetry": 0.71, "Vzz_axis": "towards a neighbouring Au", "isotope": "197Au", "quadrupole_coupling_size_MHz": 192, "highest_NQR_line_MHz": 104}, "Au3": {"Vzz_1e21_V_per_m2": -2.78, "asymmetry": 0.62, "Vzz_axis": "along c", "isotope": "197Au", "quadrupole_coupling_size_MHz": 36.7, "highest_NQR_line_MHz": 19.5}, "Zn1": {"Vzz_1e21_V_per_m2": 4.23, "asymmetry": 0.74, "isotope": "67Zn", "quadrupole_coupling_size_MHz": 12.5, "highest_NQR_line_MHz": 3.44}, "Zn2": {"Vzz_1e21_V_per_m2": -0.72, "asymmetry": 0.68, "isotope": "67Zn", "quadrupole_coupling_size_MHz": 2.12, "highest_NQR_line_MHz": 0.592}}}, "structure": {"cell": {"a": 7.362, "b": 8.349, "c": 4.216}, "sites": [["Au", "2a", 0, 0, 0], ["Au", "4e", 0.25, 0.25, 0], ["Au", "4h", 0.2919, 0, 0.5], ["Zn", "2b", 0.5, 0, 0], ["Zn", "4j", 0, 0.2194, 0.5]], "relaxed_in": "r²SCAN", "starting_structure": "a calculated one from the Alexandria database"}, "ground_state": {"method": "r²SCAN", "program": "dft", "energy_above_hull_meV_per_atom": 11, "magnetic_order": "none"}, "notes_on_the_results": {"notes": ["At Au3, a coarser mesh of k-points changes the gradient by 9%.", "By Löwdin's projections in the DFT code, Au1's d orbitals hold 9.77 electrons, and dxy + dx²−y² − (dxz + dyz)/2 − dz² is −0.02, with z along the axis of Vzz; Au2's d orbitals hold 9.78 electrons, and dxy + dx²−y² − (dxz + dyz)/2 − dz² is +0.01, with z along the axis of Vzz; Au3's d orbitals hold 9.78 electrons, and dxy + dx²−y² − (dxz + dyz)/2 − dz² is +0.01, with z along the axis of Vzz. These counts move charge from anions to cations, so they compare only between sites with like neighbours, and to about 0.03 electron. A positive imbalance makes Vzz more positive, but uneven p orbitals, which aren't counted, often outweigh it.", "The gradient at Au1, Au2 and Au3 is less sure than the known error says. Those of linear gold(I) were 11 to 38% too small, and those of square-planar gold(III) up to 1.9 mm/s off, most of all where the measured one is near zero.", "At Zn1 and Zn2, a coarser mesh of k-points may change the gradient by up to a quarter, or by 0.04 × 10²¹ V/m² where it is small.", "The remaining notes are on the crystal's structure and ground state.", "The crystal lies 11 meV per atom above another structure of this formula, one from the Materials Project in space group Ibam."]}, "run_times": {"this_property": ["r²SCAN single point with electric field gradients (8 atoms, 3,072 k-points): 81 s on 4 vCPUs (Intel Xeon).", "r²SCAN single point with electric field gradients on a coarser k-mesh as a check (8 atoms, 1,458 k-points): 21 s on 4 vCPUs (Intel Xeon).", "r²SCAN single point (8 atoms, 686 k-points): 40 s on 4 vCPUs (AMD EPYC).", "Together these used 9.5 vCPU-minutes."]}}